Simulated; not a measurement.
{"formula": "TiTaTe4", "space_group": "P2/m", "property": "plasma frequency and Fermi velocity", "method": {"name": "r²SCAN+rVV10", "program": "The DFT code and BoltzTraP2 26.3.1", "known_error": "In our tests on 28 metals, its plasma frequencies missed the measured ones by 13% in the median and were mostly too high, most of all in the magnets Fe and FeSn, at 1.7 and 2.6 times the measured."}, "notes": ["BoltzTraP2 interpolated the bands from 900 irreducible k-points. The sums over the Fermi surface are at 300 K, without spin–orbit coupling. The plasma frequency is Drude's, unscreened. All electrons are taken to have one mean free path λ, which isn't calculated. Correlations that make electrons heavier are left out."], "caution": "The crystal's structure or ground state is in some doubt; see the notes after the results.", "values": {"plasma_frequency_eV": 3.43, "rms_fermi_velocity_1e5_m_per_s": 4.89, "resistivity_times_mean_free_path_1e-16_ohm_m2": 21.3, "lowest_plasma_frequency_eV": 1.0, "highest_plasma_frequency_eV": 4.25, "resistivity_times_mean_free_path_along_best_axis_1e-16_ohm_m2": 14.4, "resistivity_times_mean_free_path_along_worst_axis_1e-16_ohm_m2": 208}, "structure": {"cell": {"a": 6.476, "b": 3.732, "c": 7.289, "beta": 107.3}, "sites": [["Ti", "1a", 0, 0, 0], ["Ta", "1e", 0.5, 0.5, 0], ["Te", "2m", 0.2458, 0, 0.747], ["Te", "2n", 0.2486, 0.5, 0.2507]], "relaxed_in": "r²SCAN+rVV10", "starting_structure": "a calculated one from the Alexandria database"}, "ground_state": {"method": "r²SCAN+rVV10", "program": "dft", "energy_above_hull_meV_per_atom": 24, "magnetic_order": "none"}, "notes_on_the_results": {"notes": ["The plasma frequency is 4.25 eV along a, 4.01 along b and 1.00 normal to the ab plane, with a root mean square of 3.43. On their own k-mesh, these sums have 0.53 states per eV and atom at the Fermi level.", "The resistivity times λ is 14.4 × 10⁻¹⁶ Ω m² along a, 15.0 along b and 208 normal to the ab plane, with a harmonic mean of 21.3.", "The remaining notes are on the crystal's structure and ground state.", "Another structure of this formula, one from the Materials Project in space group P-3m1, lies 5 meV per atom below the crystal."]}, "run_times": {"this_property": ["r²SCAN+rVV10 single point with band energies, 5 runs (6 atoms, 270 k-points): from 14 s (bands at 320 k-points) to 20 s (bands at 900 k-points) on 16 vCPUs (Intel Xeon), summing to 82 s.", "BoltzTraP2, band interpolation and Boltzmann transport, 3 runs (6 atoms, 4 bands): from 3 s (132 irreducible k-points) to 6 s (900 irreducible k-points) on 4 vCPUs (AMD EPYC), summing to 13 s.", "Together these used 23 vCPU-minutes."]}}